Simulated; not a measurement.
{"formula": "Rb2VO(P2O7)", "space_group": "Pnma", "property": "relaxed structure and formation energy", "method": {"name": "r²SCAN+U (U = 1 eV on V)", "program": "dft", "known_error": "On oxides and halides with a U in our tests, it missed measured formation enthalpies by 0.03 eV per atom and volumes by 1% on average. Its competing phases and elements may have used any of our builds. Put on one zero, their energies agreed within 0.13 meV per atom in nine of ten, but about one magnetic run in fifty ended in another state."}, "notes": ["The energies of the metals with a U, and of O₂, F₂ and Cl₂, each have a shift that is fitted to measured formation enthalpies.", "A label such as Rb1 counts that element's sites, in the structure's order.", "The formation energy is relative to bcc Rb, V's fitted energy, black P (measured enthalpies usually start from red P or else from white P, which lies higher) and O₂'s fitted energy.", "In our tests on six oxides and oxyhalides of Ti or V with one d electron, the gap in r²SCAN with a U was 0.1 to 0.7 eV too narrow in three, but about 0.8 too wide in the three whose measured gaps are only 0.1 to 0.2 eV.", "r²SCAN+U can choose the wrong magnetic order, or give one to a crystal that really has none.", "A U can give moments to a compound with one d electron that really has none, as it does the metal SrVO₃, and VO₂, whose ions really pair."], "caution": "Some of these results are doubtful; see the notes after them.", "values": {"formation_energy_eV_per_atom": -2.556, "energy_above_hull_meV_per_atom": 7, "band_gap_eV": 2.74, "gap_is_direct": true, "least_direct_gap_eV": 2.74, "density_g_per_cm3": 3.19, "volume_Å3_per_atom": 16.49, "magnetic_order": "ferromagnetic", "kind_of_order_is_decided_in_this_method": false, "net_moment_μB_per_formula_unit": 1.0, "dimensions_of_bonding": 3, "is_polar": false, "nearest_neighbours_Å": {"P–O": 1.49, "V–O": 1.59, "Rb–O": 2.86}, "neighbours": {"Rb1": "10 O (8 at 2.86 to 3.30 and 2 at 3.73 Å) [2 more O at 4.04 Å]", "Rb2": "10 O at 2.89 to 3.68 Å [1 more O at 3.85 Å]", "V": "5 O (1 at 1.59, 2 at 1.96 and 2 at 1.97 Å) [VO₅ square pyramid]", "P": "4 O at 1.49 to 1.62 Å", "O1": "2 P at 1.62 Å (131° apart) and 2 Rb at 3.18 and 3.30 Å", "O2": "1 V at 1.59 Å and 4 Rb (1 at 2.86, 1 at 3.68 and 2 at 3.73 Å)", "O3": "1 P at 1.49 Å and 3 Rb (1 at 2.86, 1 at 2.89 and 1 at 3.35 Å)", "O4 and O5": "1 P at 1.53 to 1.54 Å, 1 V at 1.96 to 1.97 Å (P–O–V 138 to 140°) and 2 Rb at 3.04 to 3.28 Å"}, "shortest_distances_of_other_pairs_Å": {"Rb–P": 3.67}, "lowest_mixture_of_other_formulas": [{"formula": "RbVO(PO4)", "space_group": "Pna2_1", "share_of_atoms": 0.615, "formation_energy_eV_per_atom": -2.579, "structure_is_by_analogy": true}, {"formula": "RbPO3", "space_group": "P2_1/c", "share_of_atoms": 0.385, "formation_energy_eV_per_atom": -2.535, "structure_is_from": "the Materials Project"}], "energy_above_that_mixture_meV_per_atom": 6}, "measured": ["Measured on Rb2VP2O8 (P212121): volume 16.04 Å³/atom (diffraction)."], "structure": {"cell": {"a": 12.465, "b": 7.206, "c": 9.547}, "sites": [["Rb", "4c", 0.1001, 0.25, 0.1322], ["Rb", "4c", 0.3958, 0.25, 0.9173], ["V", "4c", 0.2886, 0.25, 0.475], ["P", "8d", 0.1528, 0.0453, 0.7239], ["O", "4c", 0.1583, 0.25, 0.7947], ["O", "4c", 0.4087, 0.25, 0.5322], ["O", "8d", 0.0396, 0.5159, 0.7088], ["O", "8d", 0.2241, 0.5663, 0.8231], ["O", "8d", 0.2111, 0.0604, 0.5821]], "relaxed_in": "r²SCAN+U (U = 1 eV on V)", "before_relaxation": {"source": "a calculated one from the Materials Project", "space_group": "Pnma", "cell": {"a": 13.121, "b": 7.265, "c": 9.529}, "sites": [["Rb", "4c", 0.0937, 0.25, 0.1408], ["Rb", "4c", 0.4044, 0.25, 0.9234], ["V", "4c", 0.298, 0.25, 0.4974], ["P", "8d", 0.1491, 0.0441, 0.7309], ["O", "4c", 0.142, 0.25, 0.7995], ["O", "4c", 0.412, 0.25, 0.569], ["O", "8d", 0.0441, 0.5235, 0.6954], ["O", "8d", 0.2077, 0.5626, 0.8446], ["O", "8d", 0.2189, 0.0593, 0.5996]]}}, "notes_on_the_results": {"notes": ["DFT reaches this structure both by itself and after a learned potential has taken the relaxation's first steps. No distortion of lower symmetry was looked for, except any that an order of spins or orbitals brings, so the crystal may be unstable against one.", "The hull is built from a list of measured and predicted phases of these elements, in the same method. Most of those were relaxed by a learned potential and then loosely by DFT, which in a few left the potential's cell as it was. Where a further search of such a phase's structure and magnetic order ended lower and lowers the hull, that result counts.", "The lowest orders that were compared lie within 1 meV per magnetic atom of each other, so in this method the crystal would order only below about 10 K, if at all, unless other pairs of spins couple more strongly.", "Through its 5 O, V shares corners with 4 P. Through its 4 O, P shares corners with 2 V and 1 P (P–O–P 131°). That count leaves out Rb.", "The crystal lies 7 meV per atom above another structure of this formula, a measured one (COD 1530290) in space group P2_12_12_1. That structure has a formation energy of −2.563 eV per atom and 16.1 Å³ per atom, and is listed with 52 atoms in its primitive cell. On its own mesh of k-points, that structure's gap is 2.7 eV in r²SCAN+U (a full calculation may find another magnetic order, and a gap that differs by about 1 eV).", "The magnetic order is undecided, since the lowest states are too close to rank with confidence.", "Occupations of the d shells' natural orbitals, out of 1 for each spin, with U = 1 eV on V: V, majority 0.99, 0.37, 0.29 × 2, 0.22 and minority 0.32, 0.23 × 2, 0.22, 0.07.", "The electrons with a U may settle in several states, and this is the lowest that a search found in this cell.", "The band gap is direct, at Γ. Both edges of the gap belong to the majority spin."]}, "run_times": {"relaxation_and_ground_state": ["The learned potential PET-OMat, first guess at the structure, which DFT may not use (52 atoms): 20 s on 4 vCPUs (AMD EPYC).", "r²SCAN+U single point, 19 runs (spin-polarised): from 8 s (52 atoms, 8 k-points, light settings) to 85 s (52 atoms, 48 k-points) on 16 vCPUs, summing to 8.7 min.", "r²SCAN+U single point (52 atoms, 12 k-points, light settings): 27 s on 4 vCPUs (Intel Xeon).", "r²SCAN+U search for the lowest filling of the orbitals, 3 runs (52 atoms, 4 k-points, spin-polarised, light settings): 44 to 54 s each on 4 vCPUs, summing to 2.5 min.", "r²SCAN+U relaxation, 2 runs (52 atoms, spin-polarised): 39 s (8 k-points, 9 steps) and 54 s (12 k-points, 10 steps) on 16 vCPUs (AMD EPYC).", "r²SCAN+U single point with band energies, 2 runs (52 atoms, 48 k-points, spin-polarised): 41 s (bands at 4 k-points) and 1.9 min (bands at 48 k-points) on 16 vCPUs (AMD EPYC).", "Together these used 3.6 vCPU-hours."]}}